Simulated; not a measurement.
{"material": "amorphous Hf₅₈Ta₂₈Zr₉Al₅ oxide", "family": "amorphous high-κ oxides", "design": {"base": "Hf", "second": "Ta", "second_percent": 28, "third": "Al", "third_percent": 5, "fourth": "Zr", "fourth_percent": 9, "nitrogen": 0}, "nominal_atomic_percent": {"Al": 1.61, "Hf": 18.62, "O": 67.9, "Ta": 8.99, "Zr": 2.89}, "method": "One cell of this glass, which learned potentials quenched from the melt and DFT then relaxed. One cell's values scatter about the glass's. Springs kept the hot anions from pairing. So fast a quench leaves more disorder than a real glass has, and the composition may really crystallise or unmix. VASP then calculated the cells in r²SCAN+rVV10 at one k-point, without spin. A cell counts as relaxed if no force is over 0.15 eV/Å. A learned potential proposes how the ions follow a strain or a field, and directions in which it slides are pinned. That can leave one cell's modulus a fifth too high. The moduli are Voigt's averages, an upper bound. Neighbours are counted within 1.32 times the cation's usual distance to its three nearest anions, and their means are over the cations. The mean bond length averages each kind of bond's median. The formation energy is from the elements' crystals and molecules, whose runs had their own cutoff and k-meshes, with no correction. The electrons' responses are plain r²SCAN's. The spectrum is of independent electrons on a finer mesh, with the empty bands raised by HSE06's shift. Tauc's line is fitted where α is 30,000 to 200,000 per cm, and no gap is given where it ends well below the cells' lowest transitions. The index is at 633 nm, from ε∞ in a finite field, with that spectrum's dispersion.", "check_against_measurements": {"summary": "Against measurements on dense films and bulk glasses of oxides and oxynitrides, this method's mean error, and its root-mean-square error in a change, were: density 1% low and 5% (45 cases); Young's modulus 18% low and 21% (29 cases); index 1% high and 3% (34 cases); dielectric constant κ 3% low and 37% (76 cases); Tauc gap 13% low and 23% (31 cases, and 1 with no value). Over amorphous materials of all sorts, they were 1% high and 2% for 50 bond lengths, and 1% high and 13% for 53 coordination numbers. No formation energy or thermal conductivity was compared.", "properties": {"density": {"bar": "met", "least_change_taken_as_resolved": "12%"}, "Young's modulus": {"bar": "missed, with an error in a change of 21% (23% among films), against a bar of 11% and 64% for predicting no change", "least_change_taken_as_resolved": "26%"}, "refractive index": {"bar": "missed, with an error in a change of 4.1% among films, against a bar of 3.5% and 19% for predicting no change", "least_change_taken_as_resolved": "7%"}, "dielectric constant κ": {"bar": "missed, with an error in a change of 37% (45% among films), against a bar of 15% and 90% for predicting no change", "least_change_taken_as_resolved": "57%"}, "Tauc gap": {"bar": "missed, with an error in a change of 23%, against a bar of 9% and 39% for predicting no change", "least_change_taken_as_resolved": "26%"}, "mean bond length": {"bar": "missed, with an error in a change of 2.7% among films, against a bar of 2% and 22% for predicting no change", "least_change_taken_as_resolved": "4%"}, "mean coordination number": {"bar": "missed, with an error in a change of 13% (15% among films), against a bar of 10% and 69% for predicting no change", "least_change_taken_as_resolved": "17%"}}}, "atoms_in_the_cell": {"Al": 2, "Hf": 18, "O": 65, "Ta": 8, "Zr": 3}, "density_g_per_cm3": 8.157, "youngs_modulus_gpa": 140.789, "mean_coordination": 6.161, "mean_bond_length_angstrom": 2.067, "formation_energy_ev_per_atom": -3.494, "bulk_modulus_gpa": 122.706, "shear_modulus_gpa": 53.787, "failures": [], "structure_from_the_learned_potential": {"cubic_cell_side_angstrom": 10.74, "positions_angstrom": {"Al": [[4.476, 3.259, 0.406], [1.577, 2.987, 8.528]], "Hf": [[2.22, 1.679, 1.784], [7.078, 6.878, 7.429], [5.795, 9.634, 9.586], [3.193, 0.956, 7.351], [6.952, 2.583, 2.416], [10.115, 1.888, 3.179], [2.663, 8.998, 1.02], [8.904, 7.48, 0.066], [10.102, 4.946, 8.199], [8.544, 3.828, 5.5], [8.188, 1.804, 8.319], [4.38, 8.81, 6.621], [9.882, 3.799, 0.608], [6.495, 1.26, 5.468], [6.776, 4.896, 10.076], [5.066, 10.708, 2.186], [3.853, 6.007, 5.055], [8.317, 0.156, 0.389]], "O": [[6.573, 9.647, 2.961], [3.31, 7.967, 4.884], [0.466, 9.265, 8.015], [3.328, 2.809, 8.367], [6.758, 3.235, 6.17], [8.128, 2.055, 4.125], [4.291, 8.535, 2.347], [3.047, 0.02, 2.834], [6.584, 0.86, 1.251], [7.051, 0.357, 9.389], [5.989, 3.807, 1.13], [2.994, 6.785, 1.024], [7.684, 6.691, 9.378], [5.587, 1.506, 3.575], [6.615, 7.122, 2.828], [5.669, 7.27, 5.748], [1.43, 1.197, 8.498], [4.467, 9.846, 0.305], [5.025, 1.709, 6.855], [1.766, 0.097, 0.505], [0.954, 3.956, 7.18], [0.384, 5.487, 1.05], [6.645, 2.917, 8.925], [9.28, 7.486, 2.199], [0.292, 2.19, 1.292], [9.92, 9.374, 0.293], [1.306, 8.708, 2.443], [2.905, 7.696, 7.452], [8.673, 5.549, 6.801], [7.289, 4.46, 3.631], [2.07, 5.916, 9.205], [5.63, 6.38, 0.302], [2.988, 10.263, 5.929], [5.912, 9.863, 5.499], [6.191, 5.215, 8.051], [4.392, 5.53, 3.224], [9.563, 0.92, 9.623], [1.747, 8.556, 10.044], [2.487, 2.167, 5.864], [4.127, 1.692, 1.111], [8.805, 4.205, 9.647], [0.317, 8.373, 4.79], [2.091, 5.157, 4.834], [2.803, 3.753, 0.876], [7.911, 0.752, 6.722], [8.686, 9.128, 4.448], [10.3, 6.778, 9.434], [0.652, 3.818, 9.774], [10.322, 2.842, 5.04], [4.74, 4.202, 9.693], [9.268, 3.196, 7.334], [1.518, 2.66, 3.432], [9.893, 5.556, 4.527], [4.243, 10.213, 8.236], [7.401, 8.977, 0.072], [9.156, 0.211, 2.283], [4.303, 4.633, 6.426], [0.259, 6.597, 6.969], [7.994, 6.824, 4.673], [8.466, 2.36, 1.057], [8.301, 5.535, 0.985], [0.46, 0.171, 3.782], [8.568, 8.138, 6.869], [5.78, 8.259, 8.139], [9.601, 4.011, 2.65]], "Ta": [[1.286, 7.58, 8.374], [9.713, 7.287, 5.638], [4.972, 6.8, 1.957], [1.399, 3.466, 5.223], [8.57, 5.713, 3.001], [2.001, 5.375, 0.241], [6.904, 8.519, 4.37], [5.118, 3.57, 7.758]], "Zr": [[0.511, 10.424, 9.656], [2.031, 9.522, 4.288], [10.07, 9.279, 2.872]]}}, "structure_relaxed_by_dft": {"cubic_cell_side_angstrom": 10.706, "positions_angstrom": {"Al": [[4.452, 3.245, 0.398], [1.564, 2.985, 8.496]], "Hf": [[2.211, 1.668, 1.78], [7.058, 6.852, 7.418], [5.777, 9.61, 9.557], [3.168, 0.947, 7.333], [6.895, 2.582, 2.429], [10.057, 1.869, 3.163], [2.666, 8.969, 0.996], [8.88, 7.45, 0.075], [10.066, 4.944, 8.172], [8.52, 3.819, 5.489], [8.163, 1.816, 8.318], [4.386, 8.796, 6.6], [9.855, 3.775, 0.604], [6.472, 1.257, 5.464], [6.752, 4.873, 10.042], [5.047, 10.663, 2.192], [3.826, 5.999, 5.045], [8.283, 0.154, 0.404]], "O": [[6.574, 9.631, 2.975], [3.337, 7.969, 4.844], [0.48, 9.254, 7.956], [3.308, 2.797, 8.35], [6.721, 3.234, 6.16], [8.086, 2.054, 4.12], [4.292, 8.513, 2.333], [3.039, 0.014, 2.823], [6.559, 0.859, 1.254], [7.025, 0.379, 9.373], [5.962, 3.806, 1.113], [3.003, 6.761, 0.989], [7.686, 6.653, 9.345], [5.548, 1.501, 3.583], [6.588, 7.116, 2.823], [5.662, 7.239, 5.729], [1.409, 1.201, 8.469], [4.457, 9.825, 0.304], [5.008, 1.691, 6.857], [1.772, 0.099, 0.488], [0.939, 3.961, 7.159], [0.375, 5.478, 1.038], [6.601, 2.909, 8.926], [9.253, 7.443, 2.195], [0.283, 2.168, 1.285], [9.895, 9.344, 0.318], [1.319, 8.679, 2.421], [2.919, 7.633, 7.387], [8.646, 5.542, 6.781], [7.25, 4.436, 3.602], [2.048, 5.884, 9.147], [5.635, 6.389, 0.282], [2.989, 10.238, 5.911], [5.906, 9.836, 5.497], [6.175, 5.195, 8.027], [4.367, 5.507, 3.221], [9.534, 0.935, 9.621], [1.747, 8.533, 9.988], [2.477, 2.173, 5.85], [4.123, 1.681, 1.109], [8.772, 4.147, 9.612], [0.346, 8.341, 4.755], [2.06, 5.172, 4.815], [2.78, 3.718, 0.878], [7.909, 0.773, 6.706], [8.698, 9.051, 4.437], [10.279, 6.775, 9.404], [0.656, 3.81, 9.756], [10.28, 2.812, 5.03], [4.695, 4.219, 9.665], [9.236, 3.199, 7.309], [1.52, 2.671, 3.413], [9.865, 5.519, 4.544], [4.223, 10.178, 8.221], [7.382, 8.943, 0.072], [9.093, 0.196, 2.298], [4.273, 4.621, 6.409], [0.253, 6.588, 6.942], [7.961, 6.77, 4.654], [8.447, 2.354, 1.118], [8.276, 5.501, 0.969], [0.461, 0.183, 3.738], [8.536, 8.127, 6.852], [5.769, 8.237, 8.116], [9.595, 4.008, 2.656]], "Ta": [[1.299, 7.558, 8.326], [9.675, 7.279, 5.607], [4.948, 6.771, 1.938], [1.382, 3.466, 5.194], [8.554, 5.674, 2.986], [1.991, 5.34, 0.222], [6.889, 8.476, 4.367], [5.088, 3.557, 7.737]], "Zr": [[0.502, 10.393, 9.611], [2.035, 9.489, 4.279], [10.061, 9.241, 2.833]]}}, "run_times": ["melt and quench on the learned potential PET-MAD-S 1.6 (with VASP's single points, to correct its pressure), 6 runs (96 to 100 atoms): 3,994 to 6,217 s each on 4 vCPUs (AMD EPYC, Intel Xeon).", "r²SCAN+rVV10 relaxation in VASP, 6 runs (96 to 100 atoms): 248 to 833 s each on 16 vCPUs (AMD EPYC, Intel Xeon).", "r²SCAN response to a field in VASP, 4 runs (96 to 100 atoms): 869 to 1,505 s each on 16 vCPUs (AMD EPYC, Intel Xeon).", "r²SCAN+rVV10 force constants in VASP, 4 runs (96 to 100 atoms): 396 to 1,139 s each on 16 vCPUs (AMD EPYC, Intel Xeon).", "r²SCAN+rVV10 elastic constants in VASP, with no result, 2 runs: 1,178 to 1,482 s each on 16 vCPUs (Intel Xeon).", "HSE06 levels in VASP, 4 runs (96 to 100 atoms): 171 to 218 s each on 16 vCPUs (AMD EPYC, Intel Xeon).", "r²SCAN optical spectrum in VASP, 4 runs (96 to 100 atoms): 606 to 792 s each on 16 vCPUs (AMD EPYC, Intel Xeon).", "r²SCAN+rVV10 elastic constants in VASP, 4 runs (96 to 100 atoms): 997 to 1,301 s each on 16 vCPUs (Intel Xeon)."]}